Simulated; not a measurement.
{"material": "amorphous Hf₆₀Y₂₂Al₁₈ oxynitride with 20% N", "nominal_atomic_percent": {"Al": 6.83, "Hf": 22.76, "N": 12.41, "O": 49.66, "Y": 8.34}, "how_its_cells_were_made": "The learned potential PET-MAD-S 1.6 cooled 6 melts of about 100 atoms (starting temperature 4200 to 4500 K) at 92 to 99 K/ps, with its pressure corrected to DFT's, to 45% of their starting temperature, and then to 300 K in a few ps. VASP, in r²SCAN+rVV10 without spin, then relaxed each glass's atoms and volume at 0 K. Springs kept the hot anions from pairing. So fast a quench leaves more disorder than a real glass has, and the composition may really crystallise or unmix.", "cells": 6, "density": {"method": "The volume that VASP's r²SCAN+rVV10 gave after the learned potential's quench.", "known_error": "It was 4% from the measured density (root mean square) in 45 oxide glasses and dense films.", "g_per_cm3": 7.68}, "thermal_conductivity": {"method": "Calculated by the harmonic theory of Allen and Feldman, in r²SCAN+rVV10 without spin, by our plane-wave PAW DFT code. That relaxed each cell's atoms again at its volume, to 0.003 eV/Å, and found its force constants by perturbation theory, at 500 eV and Γ. They were interpolated to 4×4×4 wavevectors, with the long-ranged forces of the Born charges. A mode's diffusivity sums its couplings to the others by the heat flux, and we gave that sum's delta function a Gaussian's standard deviation of 1.1 to 1.2 meV, which is four spacings of the lower half of the modes. The modes have Bose–Einstein statistics, and the structure is frozen at every temperature. Anharmonicity, the long free paths of sound waves, any electrons' heat and a film's interfaces are left out.", "known_error": "It usually reads low, and it failed its check on films. For about 55 bulk oxide glasses at room temperature, it gave a median 0.8 of the measured value, and 0.65 to 1.1 for eight in ten. About a quarter of those were measured as diffusivities, which we multiplied by our own heat capacities. For 19 oxide and nitride films the median was 0.8 too, but that range was 0.5 to 1.6, and it predicted the changes between one laboratory's films no better than assuming none. In–Zn and In–Ga–Zn oxides read 0.45 to 0.75, and no oxide of Hf or Zr could be checked. Other temperatures are nearly unchecked, and the cold values can be much lower still, as Si₃N₄'s was at 100 K.", "numerical_tests": "In tests on three to fourteen oxide cells each, other k-points, a higher cutoff or HSE06 moved the value at 300 K by under 2%. Twice the atoms moved Al₂O₃'s by 2%, and SiO₂'s by −1 ± 8%. VASP's force constants, with our own sum, agreed within 3% in two cells.", "cautions": ["Some of these results are doubtful; see the notes after them."], "at_300_k_w_per_m_k": 0.793, "its_standard_error_over_the_cells": 0.009, "by_cell_at_300_k_w_per_m_k": {"1": 0.812, "2": 0.771, "3": 0.814, "4": 0.809, "5": 0.762, "6": 0.791}, "thermal_diffusivity_at_300_k_mm2_per_s": 0.33, "by_temperature_w_per_m_k": {"100 K": 0.39, "150 K": 0.538, "200 K": 0.65, "250 K": 0.733, "300 K": 0.793, "400 K": 0.869, "500 K": 0.911, "600 K": 0.936}, "notes_on_the_results": {"cautions": ["In cell 1, some interpolated modes away from Γ are imaginary, and are left out."]}}, "minimum_thermal_conductivity": {"method": "Cahill and Pohl's formula, for comparison, with the speeds of sound from Voigt's averages of VASP's r²SCAN+rVV10 elastic constants. For those a learned potential proposed how the ions follow a strain.", "known_error": "For about 75 oxides and nitrides, the value at 300 K was a median 1.0 times the measured one, and 0.7 to 1.6 for eight in ten. Such cells' Young's moduli average about a fifth under the measured ones, so the speeds are probably a tenth low.", "longitudinal_and_transverse_speeds_km_per_s": [5.09, 2.68], "at_300_k_w_per_m_k": 0.94, "at_high_temperature_w_per_m_k": 1.1}, "thermodynamics": {"method": "Our harmonic sums over the same r²SCAN+rVV10 modes of our DFT code, at constant volume.", "known_error": "They weren't checked against measurements. They leave out anharmonicity, expansion, the glass transition and the configurational entropy.", "heat_capacity_j_per_g_k": {"100 K": 0.13, "150 K": 0.194, "200 K": 0.246, "250 K": 0.284, "300 K": 0.313, "400 K": 0.35, "500 K": 0.372, "600 K": 0.385}, "vibrational_entropy_at_300_k_j_per_k_and_mole_of_atoms": 19.7, "zero_point_energy_mev_per_atom": 69.5}, "vibrations": {"method": "Our sums over the same harmonic r²SCAN+rVV10 modes and Allen–Feldman diffusivities of our DFT code, with the cells pooled. A participation ratio is 1 where all atoms share a mode's energy equally.", "known_error": "They weren't checked against measurements. In four cells of various glasses, VASP's wavenumbers agreed within about 5 cm⁻¹ (root mean square). So small a cell describes the lowest band poorly, and overstates a localised mode's participation ratio.", "columns": ["per cent of the modes", "their mean diffusivity in mm²/s", "per cent of the conductivity at 300 K", "their mean participation ratio at Γ", "per cent of the infrared intensity at Γ, by the Born charges of every cell"], "by_wavenumber_per_cm": {"0 to 50": [1.5, 0.95, 5.7, 0.18, 0.1], "50 to 100": [7.9, 0.483, 15.2, 0.23, 0.7], "100 to 150": [10.1, 0.38, 15.1, 0.25, 1.7], "150 to 200": [8.8, 0.338, 11.4, 0.3, 3.1], "200 to 250": [8.1, 0.272, 8.1, 0.35, 5.7], "250 to 300": [6.8, 0.26, 6.2, 0.34, 9.5], "300 to 350": [6.8, 0.272, 6.1, 0.34, 10.7], "350 to 400": [6.8, 0.292, 6.2, 0.34, 14.0], "400 to 450": [6.6, 0.306, 5.8, 0.33, 10.2], "450 to 500": [6.9, 0.295, 5.5, 0.31, 10.4], "500 to 550": [6.2, 0.29, 4.4, 0.31, 8.9], "550 to 600": [5.5, 0.267, 3.2, 0.28, 6.6], "600 to 650": [4.4, 0.274, 2.4, 0.25, 5.8], "650 to 700": [3.8, 0.281, 1.9, 0.24, 4.3], "700 to 750": [3.6, 0.231, 1.4, 0.2, 2.5], "750 to 800": [3.1, 0.199, 0.9, 0.16, 2.6], "800 to 850": [1.9, 0.124, 0.3, 0.1, 1.5], "850 to 900": [0.9, 0.087, 0.1, 0.04, 1.3], "900 to 950": [0.2, 0.015, 0.0, 0.02, 0.1], "1000 to 1050": [0.1, 0.012, 0.0, 0.02, 0.2]}}, "dielectric_response": {"method": "Perturbation theory in r²SCAN+rVV10 by our DFT code, on a shifted 2×2×2 mesh, with the ions' part from the harmonic modes at Γ. One soft mode can dominate that part in a cell, so these are medians over every cell.", "known_error": "These weren't themselves checked against measurements. In 356 oxide cells both constants were a median 2% above those of a method in VASP, whose static constant erred by about 25% against measured oxides. That one was 1.6 to 1.8 times too high for five of nine films with much La or Zr, and only 0.4 to 0.6 of the four highest measured constants, those of Nb₂O₅, SrTa₂O₆, LaLuO₃ and a bismuth borate.", "electronic_dielectric_constant": 4.55, "static_dielectric_constant": 19.6, "mean_born_charges_e": {"Al": 2.86, "Hf": 4.69, "N": -2.97, "O": -2.46, "Y": 3.86}}, "run_times": ["r²SCAN+rVV10 relaxation, perturbation theory with a field and Allen–Feldman sums in our DFT code, 6 runs (98 to 103 atoms): 680 to 891 s each on 16 vCPUs (AMD EPYC)."]}